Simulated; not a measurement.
{"formula": "Tl2(SeH)Cl", "space_group": "P2_1/m", "property": "Bader charges", "method": {"name": "r²SCAN+rVV10, with Bader's analysis of the density", "program": "our DFT code", "known_error": "In our tests on over 100 crystals, our DFT code's and VASP's mean charges of an element differed by 0.01 e in the median, and by about 0.3 e at most, in perchlorates, where our DFT code's match a calculation with all the electrons."}, "notes": ["A Bader charge is not an oxidation state: in a salt it's usually smaller, and in an alloy it also counts how the atoms share the space.", "Our own script averages the atoms' charges, and gives any maximum of the density on a bond between two like atoms of a non-metal or metalloid to those atoms.", "The values leave out spin–orbit coupling.", "The remaining notes are on the crystal's structure and ground state.", "Without spin–orbit coupling, the gap in r²SCAN+rVV10 of a halide of Tl or Pb is typically about 10% too narrow.", "With spin–orbit coupling a gap in r²SCAN+rVV10 is usually too narrow, so it needn't be nearer the real one than the gap without."], "caution": "The crystal's structure or ground state is in some doubt; see the notes after the results.", "structure": {"cell": {"a": 6.761, "b": 4.901, "c": 8.496, "beta": 113.43}, "sites": [["Tl", "2e", 0.1316, 0.25, 0.4352], ["Tl", "2e", 0.6888, 0.25, 0.9101], ["H", "2e", 0.6131, 0.25, 0.2036], ["Se", "2e", 0.5574, 0.25, 0.3547], ["Cl", "2e", 0.0729, 0.25, 0.8306]], "relaxed_in": "r²SCAN+rVV10", "starting_structure": "a calculated one from the Alexandria database"}, "values": {"mean_charges_e": {"Tl": 0.63, "H": -0.11, "Se": -0.43, "Cl": -0.72}, "mean_basin_volumes_Å3": {"Tl": 30.0, "H": 6.9, "Se": 31.4, "Cl": 30.8}}, "ground_state": {"method": "r²SCAN+rVV10", "program": "our DFT code", "energy_above_hull_meV_per_atom": 36, "magnetic_order": "none"}, "notes_on_the_results": {"notes": ["The remaining notes are on the crystal's structure and ground state.", "The crystal's relaxation moved far from the starting structure."]}, "run_times": {"this_property": ["Our DFT code, r²SCAN+rVV10 single point with Bader charges (10 atoms, 168 k-points): 8 s on 16 vCPUs (Intel Xeon)."]}}